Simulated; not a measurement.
{"molecule": "GeOBr", "what": "The cross section and rate for the ionisation of bromooxogermanium by electrons, with its polarisability, in the gas", "formula": "BrGeO", "about": "Each species is calculated as one molecule in vacuum, in its lowest form found. Molecules are chosen to fill series, and some have never been made.", "series": ["The ions of MOBr, in the gas", "The ions of Ge(O)X, in the gas", "The ions of GeOBrₙ, in the gas"], "method": {"structure": "The lowest form found of the neutral, a doublet, from starts that the learned potential OrbMol-v2 proposed. It was relaxed in ωB97X-D3(BJ), in PySCF.", "cross_section": "The binary-encounter-Bethe (BEB) model of Kim and Rudd (Phys. Rev. A 50, 3954), a formula with no fitted constant, on the binding and kinetic energies of Hartree–Fock orbitals from PySCF 2.15.1. Those are in def2-TZVP. The level with the largest share (92%) of the orbital that ωB97X-D3(BJ)'s ion lacks is moved to ωB97M-V's vertical ionisation energy, as is any that lies above that, and the others keep Hartree–Fock's energies, which are often too deep. The rates depend strongly on those levels, so they're rougher than the peak. It's the total over all the ions that a collision gives, but leaves out excitation followed by autoionisation. Orbitals of like energies are listed together. Atoms beyond Ne have that basis uncontracted, and SBKJC core potentials, after Huo and Kim (Chem. Phys. Lett. 319, 576). Ionisation from those cores is left out.", "on_G₀W₀'s_levels": "The same sum, on ωB97X-D3(BJ)'s orbitals in that basis, with their binding energies from PySCF's G₀W₀ (density-fitted, by analytic continuation), and with no level moved. Each estimates a band of the photoelectron spectrum, without spin–orbit coupling, though beyond about 20 eV a real band often breaks up into satellites. Levels that DFT puts deeper than 40 eV only keep DFT's energies, and are marked so. A level's make-up is Löwdin's, in the free atoms' orbitals. Each spin has levels of its own, which only roughly stand for the ion's multiplets.", "dipole_and_polarisability": "ωB97M-V without its VV10 term, in PySCF, with all electrons in x2c-TZVPPall and diffuse functions. The polarisability is the electronic part alone, from the dipole in small static fields."}, "checks_against_measurements": ["On 13 measured peak cross sections of main-group molecules (etchants, CO2 and halides of Si, Ga, Ge and Sn), BEB on Hartree–Fock's levels is off by a mean of 1.54 Å² (20.6%), and it misses the limits that were set beforehand (20% in values, 50% in their differences, and 85% of those with the right sign). Its mean signed error is -9.8%, and its largest is 3.71 Å². Its differences between related molecules are 38% off, and 10 of the 11 that are clearly not zero have the right sign. On those 13, BEB on G₀W₀'s levels is off by 22.7%, and misses the limits too. On 7 more (alcohols, oxides of nitrogen and C2H2), which are too few to judge, the two are off by 12.5% and 20.6%, or 16.1% and 19.5% with a rough value for SiMe4.", "The rates, and the cross sections away from the peak, aren't checked.", "On 240 measured photoelectron bands up to 20 eV, of 50 small closed-shell molecules with no metal (matched in order), G₀W₀ is off by a mean of 0.24 eV (1.6%) and at most 1.0 eV, which passes the limit of 3% that was set beforehand. On 58 measured first bands of closed shells, many with heavy atoms, G₀W₀ is off by a mean of 0.15 eV (1.3%) and at most 0.5 eV, which passes the limit of 3% that was set beforehand. Radicals' aren't checked.", "On 16 measured polarisabilities (of hydrides, halides, three metallocenes and OsO4), ωB97M-V is off by a mean of 0.31 Å³ (3.6%), which passes the limit of 6% that was set beforehand, as do its trends. It had no case like this one, so this counts as unchecked."], "doubts": ["Some of these results are doubtful; see the notes after them."], "vertical_ionisation_energy_eV": {"ωB97M-V": 10.2, "PBE0-D3(BJ)": 10.16, "r²SCAN-D4": 10.18, "B2GP-PLYP-D3(BJ)": 10.32, "CCSD(T)": 10.13}, "Hartree–Fock_orbitals_[binding_eV,kinetic_eV,electrons]": [[10.0, 20.3, 1, "moved to the ionisation energy"], [10.3, 20.9, 1], [12.0, 17.8, 4], [14.2, 34.0, 1], [14.4, 52.6, 1], [15.1, 33.4, 1], [15.8, 58.8, 1], [17.8, 53.8, 1], [18.2, 36.7, 1], [19.7, 49.1, 1], [28.4, 13.1, 2], [33.7, 71.1, 1], [37.7, 78.4, 1], [561.1, 794.6, 2]], "BEB_cross_section_Å²": {"12 eV": 0.288, "15 eV": 1.46, "20 eV": 3.41, "30 eV": 5.92, "50 eV": 7.76, "70 eV": 8.03, "100 eV": 7.66, "200 eV": 5.92, "500 eV": 3.41, "1000 eV": 2.05}, "its_peak": {"eV": 68, "Å²": 8.03}, "BEB_rate_coefficient_for_Maxwellian_electrons_m³_per_s": {"kT = 2 eV": {"value": 2.2e-16, "with_the_methods'_highest_and_lowest_ionisation_energies": [2.1e-16, 2.2e-16]}, "kT = 3 eV": {"value": 1.8e-15, "with_the_methods'_highest_and_lowest_ionisation_energies": [1.8e-15, 1.9e-15]}, "kT = 5 eV": {"value": 1.2e-14, "with_the_methods'_highest_and_lowest_ionisation_energies": [1.2e-14, 1.2e-14]}, "kT = 10 eV": {"value": 6e-14, "with_the_methods'_highest_and_lowest_ionisation_energies": [6e-14, 6e-14]}}, "on_G₀W₀'s_levels": {"G₀W₀_levels_[binding_eV,kinetic_eV,electrons,make-up]": [[10.3, 28.7, 1, "34% Br 4p, 26% Ge 4s"], [10.9, 38.1, 1, "48% O 2p, 39% Br 4p"], [11.3, 35.3, 2, "60% Br 4p, 38% O 2p"], [11.5, 32.6, 1, "66% Br 4p, 34% O 2p"], [12.0, 23.1, 1, "58% Br 4p"], [12.1, 31.9, 1, "42% Br 4p, 38% O 2p"], [12.4, 39.2, 3, "50% O 2p, 31% Br 4p"], [13.6, 43.7, 1, "54% O 2p, 30% Br 4p"], [16.2, 25.6, 1, "41% Ge 4s, 24% Br 4p"], [16.9, 25.6, 1, "44% Ge 4s, 20% Br 4p"], [24.7, 14.0, 2, "86% Br 4s"], [28.0, 71.0, 1, "77% O 2s"], [29.2, 74.0, 1, "79% O 2s"], [523.3, 793.9, 2, "100% O 1s", "DFT's"]], "BEB_cross_section_Å²": {"12 eV": 0.255, "15 eV": 1.61, "20 eV": 3.77, "30 eV": 6.52, "50 eV": 8.62, "70 eV": 8.96, "100 eV": 8.58, "200 eV": 6.66, "500 eV": 3.84, "1000 eV": 2.31}, "its_peak": {"eV": 69, "Å²": 8.96}, "BEB_rate_coefficient_for_Maxwellian_electrons_m³_per_s": {"kT = 2 eV": 2.2e-16, "kT = 3 eV": 2e-15, "kT = 5 eV": 1.3e-14, "kT = 10 eV": 6.6e-14}, "agreement": "Its first level, at 10.25 eV, is within 1% of ωB97M-V's vertical ionisation energy without its spin–orbit shift. Its peak is 12% above that on Hartree–Fock's levels, and its rate at kT = 3 eV is 6% above theirs."}, "in_ωB97M-V": {"dipole_moment_D": 2.72, "mean_polarisability_Å³": 8.91}, "atoms_in_ωB97X-D3(BJ)_Å": "Ge 0.000 0.000 0.000; O -0.372 0.895 1.336; Br 2.217 -0.364 -0.560", "notes_on_the_results": {"doubts": ["In ωB97M-V, GeOBr⁺ at the neutral's structure is a mixture of spins (⟨S²⟩ is 0.45, against 0.00 for a pure singlet), and no energy is corrected for that."]}, "run_times": ["ωB97X-D3(BJ) relaxations of a neutral species, with its vibrations, and its single points in four functionals and with spin–orbit coupling, and its ions at that structure, its Hartree–Fock orbitals and its dipole in small fields, in PySCF (3 atoms): 278 s on 4 vCPUs (AMD EPYC).", "ωB97X-D3(BJ) single points of a neutral and its cation, with the neutral's Hartree–Fock orbitals and G0W0 levels, in PySCF (3 atoms): 93 s on 4 vCPUs (Intel Xeon)."]}